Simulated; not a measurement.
{"series": "Permittivity and gap: rutile TiO₂, as a (101) film strained towards the lattice of IrO₂", "what_changes": "the share of the misfit", "about": "These values are gathered from the members' own records, and the series may have further members that aren't given here. A pair of members is compared in the methods that have both. The methods disagree on it if two put it in opposite orders, each by more than any stated margin, and it's otherwise too close to tell if one is within that margin. Signs are counted likewise. A percentage is null where the mean size is within the margin. Agreement between methods doesn't show that they're right.", "quantities": [{"quantity": "1000 over the static permittivity normal to the film", "methods_and_checks": ["DFT in VASP at 0 K, in small ordered cells, from structures that the learned potential PET-MAD proposed. Each functional has its own relaxations. A ferroelectric cell's permittivity is that of one frozen domain. So a dopant or strain that makes it more polar can lower it here, and yet raise it at room temperature, by bringing the Curie point nearer. No such permittivity has a check against measurements. Of the checks against measurements that bear on such cells, r²SCAN+rVV10 passed 1 and missed 3, as the members' records say. Undoped rutile TiO₂ is much too soft here. Its permittivity in r²SCAN+rVV10 is about 270 along a and 440 along c, against a measured 90 and 167 at room temperature, and 115 and 251 at 4 K (Samara and Peercy). So it probably turns polar too readily with strain or dopants. In PBEsol even the stress-free crystal distorts, by its vibration at (½, ½, ¼), which the real one doesn't."]}, {"quantity": "1000 over the mean static permittivity", "methods_and_checks": ["DFT in VASP at 0 K, in small ordered cells, from structures that the learned potential PET-MAD proposed. Each functional has its own relaxations. A ferroelectric cell's permittivity is that of one frozen domain. So a dopant or strain that makes it more polar can lower it here, and yet raise it at room temperature, by bringing the Curie point nearer. No such permittivity has a check against measurements. Of the checks against measurements that bear on such cells, r²SCAN+rVV10 passed 1 and missed 3, as the members' records say. Undoped rutile TiO₂ is much too soft here. Its permittivity in r²SCAN+rVV10 is about 270 along a and 440 along c, against a measured 90 and 167 at room temperature, and 115 and 251 at 4 K (Samara and Peercy). So it probably turns polar too readily with strain or dopants. In PBEsol even the stress-free crystal distorts, by its vibration at (½, ½, ¼), which the real one doesn't."]}, {"quantity": "the permittivity between fields of ±1 MV/cm normal to the film", "methods_and_checks": ["DFT in VASP at 0 K, in small ordered cells, from structures that the learned potential PET-MAD proposed. Each functional has its own relaxations. Of the checks against measurements that bear on such cells, r²SCAN+rVV10 passed none and missed 1, as the members' records say."], "agreement": {"margin": 7.1, "all methods": {"on_each_pair's_order": {"agree": 3, "disagree": 0, "too_close_to_tell": 3}}, "LDA against r²SCAN+rVV10": {"on_each_pair's_order": {"agree": 3, "disagree": 0, "too_close_to_tell": 3}, "mean_difference": -33.5, "mean_absolute_difference_as_percent_of_the_mean_size": 12.7}}}, {"quantity": "the gap, in eV", "methods_and_checks": ["DFT in VASP at 0 K, in small ordered cells, from structures that the learned potential PET-MAD proposed. Each functional has its own relaxations, but for the hybrids and any G₀W₀, which are on the r²SCAN+rVV10 structures. Of the checks against measurements that bear on such cells, HSE06 passed 1 and missed none, as the members' records say."], "agreement": {"margin": 0.02, "all methods": {"on_each_pair's_order": {"agree": 0, "disagree": 0, "too_close_to_tell": 6}}, "LDA against r²SCAN+rVV10": {"on_each_pair's_order": {"agree": 2, "disagree": 0, "too_close_to_tell": 4}, "mean_difference": -0.377, "mean_absolute_difference_as_percent_of_the_mean_size": 16.9}, "HSE06 against r²SCAN+rVV10": {"on_each_pair's_order": {"agree": 2, "disagree": 0, "too_close_to_tell": 4}, "mean_difference": 1.19, "mean_absolute_difference_as_percent_of_the_mean_size": 53.5}, "dielectric-dependent hybrid against r²SCAN+rVV10": {"on_each_pair's_order": {"agree": 0, "disagree": 0, "too_close_to_tell": 6}, "mean_difference": 0.785, "mean_absolute_difference_as_percent_of_the_mean_size": 35.2}}}]}